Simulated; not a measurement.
{"formula": "Mg2SiO4", "space_group": "Pnma", "property": "point defect", "of": {"defect": "P on Si's site"}, "method": {"name": "r²SCAN supercell at one k-point, searched from several starting structures in PBEsol, corrected for its size, and set against HSE06's band edges", "program": "VASP 6.6.1, with our DFT code for the band edges and the permittivity, and pydefect 0.10.1 for the correction", "known_error": "Twenty donors' levels were 0.15 eV from measured ones on average, but the seven deeper than 0.1 eV were 0.4 off and the worst 1.4; formation energies were 0.5 eV off for Schottky and Frenkel pairs, nearly all in halides, and a like calculation of neutral oxygen vacancies was 0.8 eV off."}, "notes": ["Charges from +1 to −1 were calculated, in a supercell of 112 atoms whose images lie 11.2 Å apart. There, at one mean-value k-point, away from Γ, VASP relaxed ten defect structures with PBEsol, and then, with r²SCAN, the best at each charge that the defect held. A relaxation stops, often at its first step in the second functional, once it is predicted to gain under 4 meV more in the first or 8 meV in the second, and that gain is counted. One that runs out of steps may have up to 50 meV left. The size correction (after Kumagai and Oba) uses a static permittivity of 6.7 to 7.2 by axis.", "The remaining notes are on the crystal's structure and ground state.", "The gap in r²SCAN is typically 20 to 30% too narrow, by our tests."], "caution": "Some of these results are doubtful; see the notes after them.", "structure": {"cell": {"a": 10.184, "b": 5.974, "c": 4.752}, "sites": [["Mg", "4a", 0, 0, 0], ["Mg", "4c", 0.2232, 0.25, 0.4913], ["Si", "4c", 0.4062, 0.25, 0.9259], ["O", "4c", 0.0535, 0.25, 0.7221], ["O", "4c", 0.4085, 0.25, 0.2659], ["O", "8d", 0.163, 0.5326, 0.2764]], "relaxed_in": "r²SCAN", "starting_structure": "a measured one from the Crystallography Open Database"}, "values": {"host_band_gap_eV": 6.7, "stable_charges": null, "transition_levels": [{"charges": "+1/0", "above_valence_band_eV": null, "below_conduction_band_eV": null}, {"charges": "0/-1", "above_valence_band_eV": null, "below_conduction_band_eV": null}], "formation_energy_with_fermi_level_at_valence_band_top_eV": {"+1": -3.76, "0": null, "-1": 7.73}, "formation_energy_with_fermi_level_in_mid_gap_eV": -0.41, "growth_for_these_energies": {"favours_the_defect": "most", "chemical_potentials_from_elements_at_0_K_eV": {"P": 0.0, "Si": -1.95}, "in_equilibrium_with": ["elemental P", "solid MgO from the Materials Project", "solid Mg₃(PO₄)₂ from the Materials Project"]}, "unpaired_electrons": {"+1": 0, "0": 1, "-1": 0}}, "ground_state": {"method": "r²SCAN", "program": "our DFT code", "energy_above_hull_meV_per_atom": 0, "magnetic_order": "none"}, "notes_on_the_results": {"notes": ["Aligned by the mean electrostatic potential, HSE06's valence-band top lies 0.86 eV below r²SCAN's, and its conduction-band bottom 0.19 eV above r²SCAN's, whose gap is 5.65 eV with the supercell's settings. Unless it is said below, a deep level stays put while those edges move, so its depth changes by that edge's shift.", "The charges' crossing (+1/−1) lies 5.74 eV above the valence-band top.", "At a charge of +1, it has 4 O at 1.53 to 1.57 Å, where Si had 4 O at 1.62 to 1.66 Å. At a charge of −1, it has 3 O at 1.62 Å, where Si had 4 O at 1.62 to 1.66 Å (of which 1 O is now 3.10 Å away), and lies 0.9 Å off the site. At a charge of 0 the defect has the localised electron. 32% of its orbital is on one P, with 57% in all on three O nearby. The P's 4 bonds to O, of 1.53 to 1.57 Å, lengthen by 0.11 Å. The P moves 0.27 Å relative to those neighbours.", "The following capture's numbers are only for information, and aren't settled, since the energy of one of its two charges isn't. At a charge of 0 the defect can capture a hole from the valence-band top, which frees 5.24 eV. The atoms then move, by 2.4 amu^½ Å in mass-weighted distance, and give 2.98 eV to phonons, so the emission peaks at 2.26 eV. Of that relaxation, 0.42 eV is the correction for the cell's size, mostly for the ions' polarisation beyond it. The motion and its forces are only those within the cell. By the forces that set off that motion, the phonons' mean energy is 75 meV, and so the Huang–Rhys factor is 40. That makes the band 1.11 eV wide at half its height in the cold, and 1.18 eV at 300 K. The two states' parabolas cross 0.43 eV up, which is the classical barrier to capture without light. Any error in HSE06's gap passes into these energies.", "At a charge of 0 the electron is loosely trapped. In our tests such ones came out up to 1.1 eV deeper than in HSE06, so that charge's energy and levels aren't settled.", "These numbers aren't settled, and are only for information. The charges that came out stable are +1, 0 and −1. With the Fermi level at the valence-band top, the formation energy came out at 1.48 eV at a charge of 0. A localised carrier's energy is from an orbital of the distorted cell without it, and moves with its band edge from r²SCAN to HSE06. Counted from the valence-band top, the runs put the level (+1/0) at 5.24 eV and the level (0/−1) at 6.25 eV.", "O₂ is taken as no richer than at 1000 K and 1 bar, and all else is at 0 K. With the Fermi level less than 3.76 eV above the valence-band top its energy is below zero, so it would form until it had pushed the Fermi level back.", "Only the nearest neighbours are listed, so longer bonds may be left out. HSE06 often makes so wide a gap too narrow, by a few tenths of an eV or, in the widest, by over 2 eV, so levels may lie further from one edge or both than is given, and one just inside the true gap may be missed. The edges' error also passes into the formation energies of charged states, and of those with a shallow or localised carrier.", "The remaining notes are on the crystal's structure and ground state.", "Only estimates put some other structures of this formula higher, so one may still be lower. They rest partly on a stored DFT result in ABINIT's r²SCAN, shifted by a fit to the scale of our DFT code's r²SCAN, and partly on structures that a learned potential relaxed, and DFT didn't."]}, "run_times": {"this_property": ["Our DFT code, r²SCAN single point (28 atoms, 36 k-points): 11 s on 4 vCPUs (AMD EPYC).", "Our DFT code, HSE06 single point (28 atoms, 16 k-points): 35 s on 16 vCPUs (AMD EPYC).", "Our DFT code, r²SCAN single point with band energies (28 atoms, 90 k-points, bands at 4 k-points): 19 s on 4 vCPUs (AMD EPYC).", "Our DFT code, r²SCAN DFPT Γ-point phonons, permittivity and Born charges with their ground state (28 atoms, 36 k-points, further k-points of its own for the field's response): 73 s on 16 vCPUs (Intel Xeon).", "pydefect, finite-size charge corrections, 12 runs: 2 to 3 s each on 4 vCPUs, summing to 28 s.", "Its runs, timed or not, include those on the perfect crystal, and any on an element, but not those behind its hull of competing phases."]}}